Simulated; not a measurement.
{"film": "amorphous In–Ga–Zn oxide (In:Ga:Zn = 1:1:2)", "defect": "one added H", "method": "Plane-wave PAW DFT in VASP 6.6.1, with the potentials In_d, Ga_d_GW, Zn, O and H, at 450 eV, in a periodic amorphous cell of about 72 metal atoms, made self-consistent at the one k-point (¼, ¼, ¼). Each run begins with a rough one in PBEsol, which in a charged cell gives a BRMIX warning, as it starts from neutral atoms. Every run is a single point at a structure that r²SCAN relaxed in our DFT code, in a cell that a learned potential had quenched. A defect's structure is a minimum from a search about one site. It needn't be the lowest there, nor its charge the stable one. The cell has one defect for about 100 O, and a uniform background cancels any charge. Its O are matched to the perfect film's by the least movement, which also names any vacant site, and a distance from the defect is from the nearest of that site and its H. r²SCAN and LAK are meta-GGAs, and HSE06 is a screened hybrid. A quadrupole coupling, as NMR sees it, is C_Q = eQV_zz/h, where V_zz is the largest principal value in size of the electric field gradient at the nucleus, with the atoms at rest and no spin. η is that tensor's asymmetry, from 0 to 1, and near 1 the sign of C_Q means little. Q is 2.85783 for ²H, −25.58 for ¹⁷O, 772 for ¹¹⁵In, 107 for ⁷¹Ga and 122 for ⁶⁷Zn, in mb (Pyykkö, Mol. Phys. 116, 1328, 2018), the last good to 8%. The cores are frozen, so their polarisation is left out. The atoms described are any H, any hydroxyl's O, the nearest metal to any H on metal and, where electrons are trapped, the nearby metal or pair of metals whose spheres gain most s electrons in r²SCAN. Beside an H, those must also match the metals that hold the electrons in our DFT code. If that leaves no O or no metal, the most changed one is added, which is that within 4 Å whose 1s level the defect moves most, up or down. In, Ga and Zn count as bonded to O within 2.65, 2.35 and 2.5 Å, and to H within 2.45, 2.2 and 2.25, and H to O within 1.3.", "film's_making": "The film is modelled by 8 cubic, periodic and stoichiometric cells of 162 atoms, with no surface and no hydrogen of their own. A learned potential cooled each from a melt, at 30 K/ps from 1,900 to 700 K, at no pressure. Most compositions were cooled more slowly, but those like this one then tend to crystallise. r²SCAN relaxed the cells to zero pressure, though a cube keeps a shear stress of about 1 GPa, and aged them: it put a vacancy (neutral, and +2) or a proton at each O, or a hydride beside each metal atom, relaxed, undid that and relaxed again, and kept any form that was over 0.04 eV lower with no O–O or metal–metal bond. A wider search can still find lower ones. A sputtered or ALD film isn't made so, and its structure may differ.", "known_errors": "Against PySCF's r²SCAN with all electrons in 11 small molecules, the gradients at In, Ga and Zn were on average 10 to 12% too small with the usual potentials, and 2 to 4% with semicore ones, which free the next s and p shells. With either they were about 4% too small at O, and 3% too large at H. In four cells of amorphous InGaZnO₄, semicore potentials raised In's by 10%, Ga's by 9% and Zn's by 4%. No value here is corrected for that. In five defects' cells with the usual potentials, a cutoff of 600 eV or four k-points moved an element's in r²SCAN by under 1% on average. No larger cell was tried, and no second code has repeated a film.", "lab_check": "Against seven measured couplings of Zn, Ga and O in crystalline oxides and hydroxides, r²SCAN's median miss was 20%, which misses our bar of 15%, LAK's 20% and HSE06's 18%. r²SCAN's were 20 to 26% too small at three Ga, 43% at the one Zn, and up to 17% too large at three O. With semicore potentials, which we tried afterwards, its median miss was 18%. We found none at In or H, or in a film.", "series": "Quadrupole couplings: added H atoms in amorphous In–Ga–Zn oxide (In:Ga:Zn = 1:1:2)", "cell": {"name": "cell 2, site 153", "atoms_with_no_defect": "In18 Ga18 Zn36 O90", "side_Å": 12.79, "film's_density_g/cm³": 5.67}, "charge": "−1", "hydrogen_is": "H on metal", "atoms_within_4_Å_of_the_defect_or_described_below,_by_their_numbers_in_this_cell,_xyz_in_Å": "H 162: 0.00 0.00 0.00; In 10: 0.16 -1.63 0.69; In 8: 0.51 1.83 -0.44; O 95: 0.20 0.76 -2.28; O 128: -1.54 1.88 0.15; O 136: 1.67 -1.78 -1.12; O 76: 2.06 -0.84 1.56; O 90: -1.14 -0.85 2.33; O 123: 0.57 1.92 1.89; In 13: -1.44 1.16 2.22; O 116: -1.39 -2.59 -0.51; Zn 59: 2.93 -0.52 -0.27; Zn 47: 0.84 -0.97 -2.76; O 153: 2.63 1.50 -0.43; Zn 56: -1.67 0.38 -2.63; In 14: 2.04 0.71 2.91; O 91: -3.57 -0.54 0.50; O 129: -1.11 -1.41 -3.38; O 120: 0.48 -3.44 1.60; Zn 43: -1.02 -3.06 -2.27", "about_this_form": ["This form came from a search for H on metal, which usually isn't the lowest at this charge: in r²SCAN a hydroxyl beside a metal–metal bond is often lower.", "The film doesn't go back once this defect is undone, so its changes include a lasting rearrangement."], "nuclei": [{"nucleus": "²H of atom 162", "is": "an H on metal", "neighbours_(and_how_many_O_each_metal_has)": "In at 1.78 Å (5 O), In at 1.94 Å (5 O); nearest O at 2.41 and 2.43 Å", "C_Q_MHz": {"r²SCAN": 0.082, "LAK": 0.085, "HSE06": 0.084}, "η": {"r²SCAN": 0.01, "LAK": 0.01, "HSE06": 0.01}}, {"nucleus": "¹⁷O of atom 128", "is": "the most changed O within 4 Å", "neighbours_(and_how_many_O_each_metal_has)": "Ga at 1.81 Å (4 O), In at 2.13 Å (5 O), In at 2.19 Å (5 O)", "from_the_defect_Å": 2.43, "in_the_perfect_film": "Ga at 1.86 Å (4 O), Zn at 2.12 Å (5 O), In at 2.18 Å (5 O), In at 2.23 Å (5 O)", "moved_from_there_Å": 0.56, "in_the_perfect_film_in_r²SCAN": {"C_Q_MHz": 2.84, "η": 0.83}, "C_Q_MHz": {"r²SCAN": 3.8, "LAK": 3.57, "HSE06": 4.0}, "η": {"r²SCAN": 0.54, "LAK": 0.47, "HSE06": 0.56}}, {"nucleus": "¹¹⁵In of atom 10", "is": "the nearest metal to an H on metal", "neighbours": "O at 2.05, 2.19, 2.23, 2.24 and 2.37 Å; H at 1.78 Å; nearest metal Zn at 3.14 Å", "from_the_defect_Å": 1.78, "in_the_perfect_film": "O at 2.08, 2.13, 2.17, 2.17 and 2.21 Å; nearest metal Zn at 3.13 Å", "moved_from_there_Å": 0.09, "in_the_perfect_film_in_r²SCAN": {"C_Q_MHz": -108, "η": 0.87}, "C_Q_MHz": {"r²SCAN": -342, "LAK": -342, "HSE06": -355}, "η": {"r²SCAN": 0.47, "LAK": 0.47, "HSE06": 0.47}}], "other_atoms_within_4_Å": {"columns": "the atom (and its neighbours), its distance from the defect in Å, C_Q in MHz in the perfect film in r²SCAN, the same here in r²SCAN, LAK and HSE06, and η here in r²SCAN", "rows": ["In 8 (5 O and 1 H, was 5 O) 1.94 -311 178 175 185 0.13", "O 95 (InZn3, was InZn2) 2.41 -2.50 3.04 2.98 3.08 0.93", "O 136 (InZn3) 2.69 -2.63 1.98 1.81 2.12 0.36", "O 76 (In2Zn2) 2.71 -2.88 -2.97 -2.78 -3.16 0.48", "O 90 (In2Zn) 2.73 6.29 5.43 5.04 5.69 0.23", "O 123 (In3Zn, was In2Zn2) 2.75 3.80 -2.93 -2.79 -3.05 0.80", "In 13 (5 O) 2.89 121 -138 -136 -149 0.74", "O 116 (In2Zn) 2.99 5.89 5.55 5.04 5.82 0.34", "Zn 59 (4 O, was 5 O) 2.99 6.7 -10.5 10.9 -11.1 0.99", "Zn 47 (4 O) 3.04 37.1 29.3 29.6 29.6 0.83", "O 153 (InGaZn2) 3.06 2.45 -2.06 -2.00 -2.15 0.75", "Zn 56 (4 O) 3.14 21.1 29.9 30.3 30.4 0.76", "In 14 (6 O) 3.62 390 -367 -365 -388 0.90", "O 91 (InGaZn) 3.65 4.06 4.40 4.20 4.52 0.58", "O 129 (InZn3) 3.82 4.08 -4.01 -3.78 -4.23 0.89", "O 120 (InGaZn) 3.83 5.20 5.46 4.95 5.72 0.22", "Zn 43 (4 O) 3.95 -23.7 -22.5 -22.7 -23.5 0.87"]}, "run_times": ["r²SCAN ground state, with core levels and field gradients, in VASP, 2 runs (162 to 163 atoms): 608 to 677 s each on 16 vCPUs (AMD EPYC, Intel Xeon).", "LAK ground state, with core levels and field gradients, in VASP (163 atoms): 737 s on 16 vCPUs (AMD EPYC).", "HSE06 ground state, with core levels and field gradients, in VASP (163 atoms): 2,389 s on 16 vCPUs (Intel Xeon)."]}